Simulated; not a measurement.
{"formula": "Y4AsTe3", "space_group": "Cmmm", "property": "relaxed structure and formation energy", "method": {"name": "r²SCAN+rVV10", "program": "dft", "known_error": "On compounds with a large volume per atom in our tests, it missed measured formation enthalpies by 0.06 eV per atom and volumes by 1.7% on average. Its competing phases and elements may have used any of our builds. Put on one zero, their energies agreed within 0.13 meV per atom in nine of ten, but about one magnetic run in fifty ended in another state."}, "notes": ["A learned potential took the relaxation's first steps, and DFT finished it. No distortion of lower symmetry was looked for, except any that an order of spins or orbitals brings, so the crystal may be unstable against one.", "The values with spin–orbit coupling rest on a further run, with no atom moved. All the others leave it out.", "The hull is built from a list of measured and predicted phases of these elements, in the same method. Most of those were relaxed by a learned potential and then loosely by DFT, which in a few left the potential's cell as it was.", "In our tests the cohesive energies of 22 transition metals missed by 0.4 eV per atom on average, and a compound carries its elements' errors in proportion.", "The states at the Fermi level are averaged over about 0.1 eV.", "A label such as Y1 counts that element's sites, in the structure's order.", "The formation energy is relative to hcp Y (ferromagnetic in r²SCAN+rVV10, unlike the real metal; the moments lower that metal by about 40 meV per Y atom), grey As and trigonal Te."], "caution": "Some of these results are doubtful; see the notes after them.", "values": {"formation_energy_eV_per_atom": -1.665, "energy_above_hull_meV_per_atom": 18, "cohesive_energy_eV_per_atom": 5.16, "band_gap_eV": 0.0, "states_at_fermi_level_per_eV_per_atom": 0.42, "unenhanced_sommerfeld_coefficient_mJ_per_K2_per_mol_of_atoms": 0.98, "density_g_per_cm3": 6.05, "volume_Å3_per_atom": 27.92, "magnetic_order": "none", "formation_energy_with_spin_orbit_eV_per_atom": -1.658, "band_gap_with_spin_orbit_eV": 0.0, "states_at_fermi_level_with_spin_orbit_per_eV_per_atom": 0.42, "dimensions_of_bonding": 3, "is_polar": false, "nearest_neighbours_Å": {"Y–As": 2.83, "Y–Te": 3.04}, "neighbours": {"Y1": "2 As at 2.86 Å and 4 Te (2 at 3.05 and 2 at 3.21 Å) [YAs₂Te₄ octahedron, angles 83 to 96°]", "Y2": "1 As at 2.83 Å and 5 Te (4 at 3.04 and 1 at 3.25 Å) [YAsTe₅ octahedron, angles 86 to 94°]", "As": "6 Y (2 at 2.83 and 4 at 2.86 Å)", "Te1": "6 Y (4 at 3.21 and 2 at 3.25 Å)", "Te2": "6 Y (4 at 3.04 and 2 at 3.05 Å)"}, "shortest_distances_of_other_pairs_Å": {"Y–Y": 3.84}, "lowest_mixture_of_other_formulas": [{"formula": "YTe", "space_group": "P6_3/mmc", "share_of_atoms": 0.5, "formation_energy_eV_per_atom": -1.578, "structure_is_by_analogy": true}, {"formula": "Y2AsTe", "space_group": "P6_3/mmc", "share_of_atoms": 0.5, "formation_energy_eV_per_atom": -1.787, "structure_is_by_analogy": true}], "energy_above_that_mixture_meV_per_atom": 18}, "structure": {"cell": {"a": 8.666, "b": 12.156, "c": 4.241}, "sites": [["Y", "4g", 0.2782, 0, 0], ["Y", "4j", 0, 0.2674, 0.5], ["As", "2c", 0.5, 0, 0.5], ["Te", "2d", 0, 0, 0.5], ["Te", "4e", 0.25, 0.25, 0]], "relaxed_in": "r²SCAN+rVV10", "before_relaxation": {"source": "a calculated one from the Alexandria database", "space_group": "Cmmm", "cell": {"a": 8.717, "b": 12.214, "c": 4.267}, "sites": [["Y", "4g", 0.2782, 0, 0], ["Y", "4j", 0, 0.2677, 0.5], ["As", "2c", 0.5, 0, 0.5], ["Te", "2d", 0, 0, 0.5], ["Te", "4e", 0.25, 0.25, 0]]}}, "notes_on_the_results": {"notes": ["Through its 2 As and 4 Te, Y1 shares edges with 12 Y, and corners with 6 Y (Y–As/Te–Y 180°). Through its 1 As and 5 Te, Y2 shares edges with 12 Y, and corners with 6 Y (Y–As/Te–Y 180°).", "The YTe in the mixture lies 35 meV per atom below a measured form, which is in space group Fm-3m (COD 9008769).", "Learned potentials relaxed some other structures of this formula and put them higher, and DFT didn't calculate them, so one may still be lower. The nearest is in space group I4/mmm, and is estimated to lie about 45 meV per atom higher.", "The relaxed crystal is itself among the listed phases, one from Alexandria.", "No lower state came from starting with parallel spins."]}, "run_times": {"relaxation_and_ground_state": ["The learned potential PET-MAD, first guess at the structure, which DFT may not use (8 atoms): 12 s on 4 vCPUs (Intel Xeon).", "r²SCAN+rVV10 single point, 5 runs (8 atoms): from 12 s (144 k-points, light settings) to 22 s (384 k-points) on 4 vCPUs (AMD EPYC), summing to 82 s.", "r²SCAN+rVV10 relaxation, 2 runs (8 atoms): 10 s (180 k-points, 5 steps) and 12 s (384 k-points, 4 steps) on 16 vCPUs (AMD EPYC).", "r²SCAN+rVV10 single point with band energies (8 atoms, 224 k-points, bands at 168 k-points): 12 s on 16 vCPUs (AMD EPYC).", "r²SCAN+rVV10 single point with density of states (8 atoms, 105 k-points, 840-point k-mesh for the density of states): 11 s on 16 vCPUs (AMD EPYC).", "r²SCAN+rVV10+SOC single point with density of states (8 atoms, 105 k-points, 840-point k-mesh for the density of states): 24 s on 16 vCPUs (AMD EPYC).", "Together these used 25 vCPU-minutes."]}}